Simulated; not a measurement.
{"formula": "C18H12MnN2O4", "space_group": "P-1", "property": "electric field gradients and quadrupole couplings", "method": {"name": "r²SCAN+rVV10", "program": "dft", "known_error": "In our tests on 74 crystals, none a known magnet or with a U, 83 quadrupole couplings lay typically 10% from the measured ones, but small ones can be far off, and in four salts with nearly degenerate d orbitals Fe's Mössbauer splittings were mostly 1.6 to 3 times too large."}, "notes": ["The gradients are for atoms at rest. Vzz is the tensor's principal value of largest size. A coupling is the size of eQVzz/h, for the isotope's tabulated quadrupole moment Q (Stone, IAEA, INDC(NDS)-0833, 2021). A site's number counts its element's sites in the structure's order.", "The gradients are those of the magnetic state, whose order, uneven filling of the orbitals or slight distortion can give a site a gradient or an asymmetry that the structure's symmetry forbids. Where it makes a site's atoms differ, the largest is given. An NQR line leaves out the hyperfine field of that order, which would split it.", "Our tests had no ²H, and no ¹⁴N in a molecule. Where water or a CH₃, NH₃ or NH₄ group turns, a measured coupling is an average, and can be far smaller.", "The remaining notes are on the crystal's structure and ground state.", "Without a U, the gap in r²SCAN+rVV10 of a compound with moments on an open d shell can be several times too narrow.", "r²SCAN+rVV10 can choose the wrong magnetic order, or give one to a crystal that really has none."], "caution": "The crystal's structure or ground state is in some doubt; see the notes after the results.", "values": {"sites": {"N1": {"Vzz_1e21_V_per_m2": -7.56, "asymmetry": 0.23, "isotope": "14N", "quadrupole_coupling_size_MHz": 3.74, "highest_NQR_line_MHz": 3.02}, "N2": {"Vzz_1e21_V_per_m2": -7.95, "asymmetry": 0.24, "isotope": "14N", "quadrupole_coupling_size_MHz": 3.93, "highest_NQR_line_MHz": 3.18}, "H1": {"Vzz_1e21_V_per_m2": 2.79, "asymmetry": 0.06, "isotope": "2H", "quadrupole_coupling_size_MHz": 0.193, "highest_NQR_line_MHz": 0.147}, "H2": {"Vzz_1e21_V_per_m2": 2.78, "asymmetry": 0.08, "isotope": "2H", "quadrupole_coupling_size_MHz": 0.192, "highest_NQR_line_MHz": 0.148}, "H3": {"Vzz_1e21_V_per_m2": 2.89, "asymmetry": 0.05, "isotope": "2H", "quadrupole_coupling_size_MHz": 0.2, "highest_NQR_line_MHz": 0.153}, "H4": {"Vzz_1e21_V_per_m2": 2.84, "asymmetry": 0.06, "isotope": "2H", "quadrupole_coupling_size_MHz": 0.196, "highest_NQR_line_MHz": 0.15}, "H5": {"Vzz_1e21_V_per_m2": 2.82, "asymmetry": 0.05, "isotope": "2H", "quadrupole_coupling_size_MHz": 0.195, "highest_NQR_line_MHz": 0.149}, "H6": {"Vzz_1e21_V_per_m2": 2.7, "asymmetry": 0.08, "isotope": "2H", "quadrupole_coupling_size_MHz": 0.187, "highest_NQR_line_MHz": 0.144}, "H7": {"Vzz_1e21_V_per_m2": 2.86, "asymmetry": 0.07, "isotope": "2H", "quadrupole_coupling_size_MHz": 0.197, "highest_NQR_line_MHz": 0.152}, "H8": {"Vzz_1e21_V_per_m2": 2.83, "asymmetry": 0.04, "isotope": "2H", "quadrupole_coupling_size_MHz": 0.195, "highest_NQR_line_MHz": 0.148}, "H9": {"Vzz_1e21_V_per_m2": 2.88, "asymmetry": 0.04, "isotope": "2H", "quadrupole_coupling_size_MHz": 0.199, "highest_NQR_line_MHz": 0.151}, "H10": {"Vzz_1e21_V_per_m2": 2.72, "asymmetry": 0.09, "isotope": "2H", "quadrupole_coupling_size_MHz": 0.188, "highest_NQR_line_MHz": 0.145}, "H11": {"Vzz_1e21_V_per_m2": 2.81, "asymmetry": 0.06, "isotope": "2H", "quadrupole_coupling_size_MHz": 0.194, "highest_NQR_line_MHz": 0.148}, "H12": {"Vzz_1e21_V_per_m2": 2.8, "asymmetry": 0.06, "isotope": "2H", "quadrupole_coupling_size_MHz": 0.193, "highest_NQR_line_MHz": 0.148}, "Mn": {"Vzz_1e21_V_per_m2": 2.59, "asymmetry": 0.47, "Vzz_axis": "at 87° to its shortest bond (to O)", "isotope": "55Mn", "quadrupole_coupling_size_MHz": 20.7, "highest_NQR_line_MHz": 5.97}, "C1": {"Vzz_1e21_V_per_m2": 2.73, "asymmetry": 0.28}, "C2": {"Vzz_1e21_V_per_m2": 3.69, "asymmetry": 0.28}, "C3": {"Vzz_1e21_V_per_m2": 2.97, "asymmetry": 0.13}, "C4": {"Vzz_1e21_V_per_m2": 3.02, "asymmetry": 0.09}, "C5": {"Vzz_1e21_V_per_m2": 3.11, "asymmetry": 0.76}, "C6": {"Vzz_1e21_V_per_m2": 3.22, "asymmetry": 0.71}, "C7": {"Vzz_1e21_V_per_m2": 3.59, "asymmetry": 0.44}, "C8": {"Vzz_1e21_V_per_m2": 3.09, "asymmetry": 0.12}, "C9": {"Vzz_1e21_V_per_m2": 3.05, "asymmetry": 0.15}, "C10": {"Vzz_1e21_V_per_m2": 3.0, "asymmetry": 0.75}, "C11": {"Vzz_1e21_V_per_m2": 2.7, "asymmetry": 0.43}, "C12": {"Vzz_1e21_V_per_m2": 3.15, "asymmetry": 0.69}, "C13": {"Vzz_1e21_V_per_m2": 3.32, "asymmetry": 0.38}, "C14": {"Vzz_1e21_V_per_m2": 3.34, "asymmetry": 0.08}, "C15": {"Vzz_1e21_V_per_m2": 3.31, "asymmetry": 0.08}, "C16": {"Vzz_1e21_V_per_m2": 3.4, "asymmetry": 0.32}, "C17": {"Vzz_1e21_V_per_m2": 3.23, "asymmetry": 0.2}, "C18": {"Vzz_1e21_V_per_m2": 2.77, "asymmetry": 0.1}, "O1": {"Vzz_1e21_V_per_m2": -11.9, "asymmetry": 0.48, "isotope": "17O", "quadrupole_coupling_size_MHz": 7.35, "highest_NQR_line_MHz": 2.12}, "O2": {"Vzz_1e21_V_per_m2": -10.4, "asymmetry": 0.78, "isotope": "17O", "quadrupole_coupling_size_MHz": 6.44, "highest_NQR_line_MHz": 1.76}, "O3": {"Vzz_1e21_V_per_m2": -12.1, "asymmetry": 0.65, "isotope": "17O", "quadrupole_coupling_size_MHz": 7.5, "highest_NQR_line_MHz": 2.1}, "O4": {"Vzz_1e21_V_per_m2": -13.4, "asymmetry": 0.65, "isotope": "17O", "quadrupole_coupling_size_MHz": 8.28, "highest_NQR_line_MHz": 2.32}}}, "structure": {"cell": {"a": 8.578, "b": 9.043, "c": 11.58, "alpha": 88.64, "beta": 112.67, "gamma": 107.5}, "sites": [["N", "2i", 0.2231, 0.3451, 0.0485], ["N", "2i", 0.2028, 0.6082, 0.311], ["H", "2i", 0.0553, 0.1406, 0.0741], ["H", "2i", 0.0172, 0.4395, 0.3535], ["H", "2i", 0.049, 0.7435, 0.5163], ["H", "2i", 0.0794, 0.8918, 0.7065], ["H", "2i", 0.2432, 0.1362, 0.2931], ["H", "2i", 0.2086, 0.457, 0.5793], ["H", "2i", 0.3804, 0.1914, 0.4928], ["H", "2i", 0.3334, 0.9616, 0.1376], ["H", "2i", 0.4158, 0.7928, 0.831], ["H", "2i", 0.3819, 0.4376, 0.7396], ["H", "2i", 0.4139, 0.5448, 0.0423], ["H", "2i", 0.4054, 0.7778, 0.2857], ["Mn", "2i", -0.0234, 0.6224, 0.1319], ["C", "2i", 0.0183, 0.0841, 0.6063], ["C", "2i", 0.0364, 0.1781, 0.7175], ["C", "2i", 0.0261, 0.8555, 0.51], ["C", "2i", 0.0439, 0.9384, 0.6161], ["C", "2i", 0.1803, 0.2337, 0.1195], ["C", "2i", 0.1518, 0.5201, 0.3926], ["C", "2i", 0.2174, 0.7133, 0.9692], ["C", "2i", 0.2876, 0.2332, 0.2446], ["C", "2i", 0.2601, 0.5304, 0.5185], ["C", "2i", 0.3799, 0.4576, 0.1019], ["C", "2i", 0.3608, 0.863, 0.9827], ["C", "2i", 0.368, 0.7095, 0.3546], ["C", "2i", 0.4482, 0.3538, 0.3015], ["C", "2i", 0.4079, 0.9793, 0.0785], ["C", "2i", 0.4534, 0.8845, 0.9042], ["C", "2i", 0.433, 0.6361, 0.565], ["C", "2i", 0.4945, 0.467, 0.2257], ["C", "2i", 0.5135, 0.2733, 0.5208], ["O", "2i", 0.035, 0.8837, 0.2093], ["O", "2i", 0.1197, 0.3233, 0.7309], ["O", "2i", 0.16, 0.6178, 0.8729], ["O", "2i", 0.1678, 0.6881, 0.0589]], "relaxed_in": "r²SCAN+rVV10", "starting_structure": "a measured one from the Crystallography Open Database"}, "ground_state": {"method": "r²SCAN+rVV10", "program": "dft", "energy_above_hull_meV_per_atom": 203, "magnetic_order": "antiferromagnetic"}, "notes_on_the_results": {"notes": ["By Löwdin's projections, Mn's d orbitals hold 5.22 electrons, and dxy + dx²−y² − (dxz + dyz)/2 − dz² is 0.00, with z along the axis of Vzz. These counts move charge from anions to cations, so they compare only between sites with like neighbours, and to about 0.03 electron. A positive imbalance makes Vzz more positive, but uneven p orbitals, which aren't counted, often outweigh it.", "The remaining notes are on the crystal's structure and ground state.", "The crystal's relaxation moved far from the starting structure.", "Its volume ends 10% smaller and its cell's b ends 12% shorter than in the measured structure from which it began, which is beyond the usual error."]}, "run_times": {"this_property": ["r²SCAN+rVV10 single point with electric field gradients (148 atoms, 36 k-points, spin-polarised): 9.3 min on 16 vCPUs (AMD EPYC).", "r²SCAN+rVV10 single point (148 atoms, 36 k-points, spin-polarised): 13 min on 16 vCPUs (AMD EPYC).", "Together these used 6.0 vCPU-hours."]}}